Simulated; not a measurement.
{"formula": "CaLa3In2", "space_group": "Pmma", "property": "electric field gradients and quadrupole couplings", "method": {"name": "r²SCAN", "program": "dft", "known_error": "In our tests on 74 crystals, none a known magnet or with a U, 83 quadrupole couplings lay typically 10% from the measured ones, but small ones can be far off, and in four salts with nearly degenerate d orbitals Fe's Mössbauer splittings were mostly 1.6 to 3 times too large."}, "notes": ["The gradients are for atoms at rest. Vzz is the tensor's principal value of largest size. A coupling is the size of eQVzz/h, for the isotope's tabulated quadrupole moment Q (Stone, IAEA, INDC(NDS)-0833, 2021). A site's number counts its element's sites in the structure's order.", "Spin–orbit coupling is left out, which can move the gradients at and beside In. In our tests it moved some heavy elements' by next to nothing, and Bi's in Bi₂Se₃ by over half.", "The gradients are those of the magnetic state, whose order, uneven filling of the orbitals or slight distortion can give a site a gradient or an asymmetry that the structure's symmetry forbids. Where it makes a site's atoms differ, the largest is given. An NQR line leaves out the hyperfine field of that order, which would split it.", "The remaining notes are on the crystal's structure and ground state.", "r²SCAN can give a metal moments that are too large, or that the real one lacks, and can choose the wrong order."], "caution": "Some of these results are doubtful; see the notes after them.", "values": {"sites": {"Ca1": {"Vzz_1e21_V_per_m2": 0.32, "asymmetry": 0.89, "isotope": "43Ca", "quadrupole_coupling_size_MHz": 0.318, "highest_NQR_line_MHz": 0.062}, "Ca2": {"Vzz_1e21_V_per_m2": -0.41, "asymmetry": 1.0, "isotope": "43Ca", "quadrupole_coupling_size_MHz": 0.404, "highest_NQR_line_MHz": 0.077}, "La1": {"Vzz_1e21_V_per_m2": -6.73, "asymmetry": 0.38, "isotope": "139La", "quadrupole_coupling_size_MHz": 33.5, "highest_NQR_line_MHz": 7.07}, "La2": {"Vzz_1e21_V_per_m2": -3.51, "asymmetry": 0.73, "isotope": "139La", "quadrupole_coupling_size_MHz": 17.5, "highest_NQR_line_MHz": 3.53}, "La3": {"Vzz_1e21_V_per_m2": -5.92, "asymmetry": 0.23, "isotope": "139La", "quadrupole_coupling_size_MHz": 29.5, "highest_NQR_line_MHz": 6.29}, "La4": {"Vzz_1e21_V_per_m2": -4.52, "asymmetry": 0.16, "isotope": "139La", "quadrupole_coupling_size_MHz": 22.5, "highest_NQR_line_MHz": 4.81}, "La5": {"Vzz_1e21_V_per_m2": 8.28, "asymmetry": 0.07, "isotope": "139La", "quadrupole_coupling_size_MHz": 41.2, "highest_NQR_line_MHz": 8.84}, "In1": {"Vzz_1e21_V_per_m2": 1.86, "asymmetry": 0.99, "isotope": "115In", "quadrupole_coupling_size_MHz": 34.7, "highest_NQR_line_MHz": 5.3}, "In2": {"Vzz_1e21_V_per_m2": -3.24, "asymmetry": 0.77, "Vzz_axis": "along b", "isotope": "115In", "quadrupole_coupling_size_MHz": 60.5, "highest_NQR_line_MHz": 9.58}, "In3": {"Vzz_1e21_V_per_m2": -2.26, "asymmetry": 0.85, "Vzz_axis": "along a (towards a neighbouring La)", "isotope": "115In", "quadrupole_coupling_size_MHz": 42.1, "highest_NQR_line_MHz": 6.59}, "In4": {"Vzz_1e21_V_per_m2": -1.97, "asymmetry": 0.4, "Vzz_axis": "along c (towards a neighbouring La)", "isotope": "115In", "quadrupole_coupling_size_MHz": 36.7, "highest_NQR_line_MHz": 6.04}}}, "structure": {"cell": {"a": 7.071, "b": 5.664, "c": 19.617}, "sites": [["Ca", "2a", 0, 0, 0], ["Ca", "2c", 0, 0, 0.5], ["La", "2e", 0.25, 0, 0.3317], ["La", "2e", 0.25, 0, 0.8355], ["La", "2f", 0.25, 0.5, 0.0853], ["La", "2f", 0.25, 0.5, 0.5798], ["La", "4j", 0.0258, 0.5, 0.7494], ["In", "2e", 0.25, 0, 0.1656], ["In", "2e", 0.25, 0, 0.6651], ["In", "2f", 0.25, 0.5, 0.4156], ["In", "2f", 0.25, 0.5, 0.9192]], "relaxed_in": "r²SCAN", "starting_structure": "a calculated one from the Alexandria database"}, "ground_state": {"method": "r²SCAN", "program": "dft", "energy_above_hull_meV_per_atom": 3, "magnetic_order": "ferromagnetic"}, "notes_on_the_results": {"notes": ["By Löwdin's projections, In2's p orbital along the axis of Vzz holds 0.81 electrons, and the two across it 0.85 each on average; In3's p orbital along the axis of Vzz holds 0.88 electrons, and the two across it 0.84 each on average; In4's p orbital along the axis of Vzz holds 0.83 electrons, and the two across it 0.87 each on average. These counts move charge from anions to cations, so they compare only between sites with like neighbours, and to about 0.03 electron. In our tests an imbalance of under 0.2 electron followed the gradient poorly.", "At Ca1, Ca2, La1, La2, La3, La4 and La5, a coarser mesh of k-points may change the gradient by up to a quarter, or by 0.04 × 10²¹ V/m² where it is small.", "Where the asymmetry is near 1, Vzz's sign and axis say little.", "The remaining notes are on the crystal's structure and ground state.", "The crystal's relaxation began in space group Pmma with 12 atoms in the primitive cell, and didn't keep that symmetry."]}, "run_times": {"this_property": ["r²SCAN single point with electric field gradients, 2 runs (48 atoms, spin-polarised): 3.6 min (36 k-points) and 7.2 min (80 k-points) on 16 vCPUs (AMD EPYC).", "r²SCAN single point (48 atoms, 64 k-points, spin-polarised): 8.8 min on 16 vCPUs (AMD EPYC).", "Together these used 5.2 vCPU-hours."]}}